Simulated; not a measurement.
{"material": "amorphous Sc₀.₇Sn₀.₃O₁.₆₅ on Si", "family": "amorphous insulators on silicon, germanium and other cubic channels", "design": {"channel": "Si", "host": "Sc", "guest": "Sn", "share": 0.3, "nitrogen": 0}, "what": "one periodic stack of amorphous Sc₀.₇Sn₀.₃O₁.₆₅ and Si(001), with two interfaces", "formula": "Sc30Sn13O87Si88", "method": "A stack is periodic, with two abrupt interfaces on Si(001), and has no native oxide, interlayer, hydrogen or fixed charge. The insulator has just enough extra anions to take the electrons of the faces' cut bonds. The insulator was melted and quenched between the faces by the learned potential PET-MAD, with every mass set to 25 u, under restraints that keep the channel whole, its back bonds free of anions, the anions apart and the film unpolarised. Then r²SCAN relaxed it for up to about eight steps at one k-point, with the channel's inner planes held, and lined up the two sides by the potentials at their atoms. The insulator's edges are medians over 6 cells of the glass alone, which PET-MAD quenched and r²SCAN relaxed. They are from PBE0 with 1/ε∞ of exact exchange, in one snapshot of PET-MAD's zero-point and 300 K vibrations. The channel's edges are HSE06's at r²SCAN's lattice, with the valence edge raised as spin–orbit coupling raises r²SCAN's. The code is our DFT code, but for the channel's lattice and spin–orbit shift and the glass's ε∞, which are VASP's.", "check_against_measurements": {"summary": "This method failed its check, against internal photoemission from one group on 12 channels and photoemission from seven groups on silicon. Between channels, a change in the insulator's conduction edge over the channel's valence edge was 0.68 eV off (root mean square), where 0.5 was allowed and predicting no change gives 0.70. A change of insulator was 0.69 eV off for electrons, against 0.64, and 0.87 for holes, against 0.92. Without silica, both were about twice as far off as predicting no change. Against internal photoemission, the conduction edges of insulators other than silica lay 0.5 eV too low on silicon, on average, and 0.5 eV too high on germanium. Barriers for holes were 0.7 eV too high on average, and Al₂O₃'s and HfO₂'s on silicon 0.9 to 2.3 eV too high. Nine of the alloy channels weren't compared, SiGe among them. The channel's gap, which the barrier for electrons subtracts, is unchecked, as are the density, the permittivity and the bonds.", "properties": {}}, "caveats": ["The potential feels no long-range field, and it sets where the ions near the interface end up, and so the interface's dipole. Melting eight pairs again in r²SCAN moved their mean barriers by up to 0.7 eV, and the standard errors leave that out.", "A stack has a gap if r²SCAN gives it over 0.3 eV at its one k-point. The others are averaged in, and the mean is unsound if they are the majority.", "By our own rule, a cell is partly crystallised if its cations' strongest Bragg peak is over half a perfect crystal's. Glassy ones have 0.15 to 0.4 of it, and some lie between.", "The hybrid's gaps of these glasses can miss those of real films by about 2 eV either way. Silica's is 9.9 eV against a measured 8.9 (Afanas'ev and Stesmans, 2000)."], "against_photoemission": "This very pair wasn't compared. In the check's Sc₂O₃ on Si, the insulator's conduction edge over the channel's valence edge is 0.33 eV below one group's measured value, and the barrier for holes is 0.51 eV above what follows from that group's gap of the insulator. This design may miss by another amount.", "this_stack": {"electron_barrier_ev": null, "hole_barrier_ev": null, "r2scan_gap_at_one_k_point_ev": 0.034}, "mean_of_all_stacks": {"electron_barrier_ev": null, "hole_barrier_ev": null, "percent_with_a_gap": 30.0}, "partly_crystallised": false, "strongest_bragg_peak_of_the_cations": 0.2, "mean_atom_of_the_channel_faces": {"bonds_to_insulator_anions": 2.125, "bonds_to_insulator_cations": 0.0, "bonds_along_the_face": 0.0, "share_with_under_four_bonds": 0.0}, "largest_force_left_ev_angstrom": 0.141, "quench_ps": 14.1, "structure_from_learned_potential": {"lattice_angstrom": [[10.88, 0.0, 0.0], [0.0, 10.88, 0.0], [0.0, 0.0, 31.739]], "sites_fractional": [["Si", 0.0223, 0.0231, 0.4337], ["Si", 0.2282, 0.2322, 0.4306], ["Si", 0.9437, 0.4824, 0.4394], ["Si", 0.264, 0.7547, 0.4284], ["Si", 0.443, 0.9882, 0.4395], ["Si", 0.7702, 0.2442, 0.4326], ["Si", 0.5265, 0.5142, 0.432], ["Si", 0.7346, 0.7183, 0.4234], ["Si", 0.113, 0.3823, 0.3938], ["Si", 0.3652, 0.1213, 0.3866], ["Si", 0.1195, 0.8701, 0.3889], ["Si", 0.378, 0.6157, 0.3874], ["Si", 0.6253, 0.3612, 0.3901], ["Si", 0.8845, 0.1237, 0.3857], ["Si", 0.634, 0.8712, 0.3865], ["Si", 0.8711, 0.609, 0.3834], ["Si", 0.0034, 0.2555, 0.3442], ["Si", 0.2433, 0.9949, 0.3434], ["Si", 0.9968, 0.7463, 0.3444], ["Si", 0.245, 0.4955, 0.3459], ["Si", 0.4969, 0.2455, 0.3449], ["Si", 0.7544, 0.0009, 0.3434], ["Si", 0.4967, 0.7495, 0.344], ["Si", 0.7417, 0.4883, 0.3427], ["Si", 0.125, 0.125, 0.2999], ["Si", 0.375, 0.375, 0.2999], ["Si", 0.125, 0.625, 0.2999], ["Si", 0.375, 0.875, 0.2999], ["Si", 0.625, 0.125, 0.2999], ["Si", 0.875, 0.375, 0.2999], ["Si", 0.625, 0.625, 0.2999], ["Si", 0.875, 0.875, 0.2999], ["Si", 0.0, 0.0, 0.2571], ["Si", 0.25, 0.25, 0.2571], ["Si", 0.0, 0.5, 0.2571], ["Si", 0.25, 0.75, 0.2571], ["Si", 0.5, 0.0, 0.2571], ["Si", 0.75, 0.25, 0.2571], ["Si", 0.5, 0.5, 0.2571], ["Si", 0.75, 0.75, 0.2571], ["Si", 0.125, 0.375, 0.2142], ["Si", 0.375, 0.125, 0.2142], ["Si", 0.125, 0.875, 0.2142], ["Si", 0.375, 0.625, 0.2142], ["Si", 0.625, 0.375, 0.2142], ["Si", 0.875, 0.125, 0.2142], ["Si", 0.625, 0.875, 0.2142], ["Si", 0.875, 0.625, 0.2142], ["Si", 0.0, 0.25, 0.1714], ["Si", 0.25, 0.0, 0.1714], ["Si", 0.0, 0.75, 0.1714], ["Si", 0.25, 0.5, 0.1714], ["Si", 0.5, 0.25, 0.1714], ["Si", 0.75, 0.0, 0.1714], ["Si", 0.5, 0.75, 0.1714], ["Si", 0.75, 0.5, 0.1714], ["Si", 0.125, 0.125, 0.1285], ["Si", 0.375, 0.375, 0.1285], ["Si", 0.125, 0.625, 0.1285], ["Si", 0.375, 0.875, 0.1285], ["Si", 0.625, 0.125, 0.1285], ["Si", 0.875, 0.375, 0.1285], ["Si", 0.625, 0.625, 0.1285], ["Si", 0.875, 0.875, 0.1285], ["Si", 0.0009, 0.998, 0.0828], ["Si", 0.2505, 0.2508, 0.0843], ["Si", 0.0054, 0.4988, 0.0853], ["Si", 0.2504, 0.7513, 0.0853], ["Si", 0.4957, 0.004, 0.0868], ["Si", 0.7558, 0.2429, 0.0867], ["Si", 0.5019, 0.4984, 0.0843], ["Si", 0.751, 0.7494, 0.0839], ["Si", 0.1384, 0.385, 0.0398], ["Si", 0.3652, 0.1162, 0.0423], ["Si", 0.1282, 0.8718, 0.0402], ["Si", 0.3805, 0.6326, 0.0419], ["Si", 0.6286, 0.3621, 0.0451], ["Si", 0.8782, 0.1273, 0.0391], ["Si", 0.6236, 0.8848, 0.0442], ["Si", 0.8809, 0.6213, 0.042], ["Si", 0.9904, 0.2793, 0.9993], ["Si", 0.2517, 0.9782, 0.9838], ["Si", 0.0263, 0.7195, 0.996], ["Si", 0.2543, 0.5297, 0.993], ["Si", 0.5174, 0.2205, 0.0018], ["Si", 0.7291, 0.0178, 0.997], ["Si", 0.4763, 0.7886, 0.0008], ["Si", 0.7707, 0.4699, 0.0034], ["O", 0.3371, 0.4719, 0.6504], ["O", 0.4347, 0.5119, 0.5646], ["O", 0.166, 0.9184, 0.5382], ["O", 0.8784, 0.375, 0.9876], ["Sc", 0.9761, 0.9126, 0.9158], ["O", 0.4791, 0.4671, 0.4772], ["O", 0.7128, 0.5282, 0.7321], ["O", 0.6543, 0.2591, 0.7296], ["O", 0.832, 0.0296, 0.551], ["O", 0.8059, 0.6071, 0.8107], ["O", 0.5531, 0.7459, 0.9593], ["Sn", 0.2637, 0.5234, 0.5967], ["Sc", 0.6842, 0.7053, 0.7616], ["O", 0.291, 0.2258, 0.631], ["Sc", 0.5914, 0.8739, 0.6781], ["O", 0.1338, 0.1198, 0.4452], ["Sc", 0.7751, 0.9816, 0.4931], ["Sn", 0.3171, 0.3141, 0.6862], ["O", 0.2602, 0.8124, 0.7375], ["Sc", 0.1541, 0.1414, 0.9172], ["O", 0.7025, 0.5629, 0.5455], ["Sc", 0.4588, 0.0635, 0.9149], ["O", 0.1552, 0.0827, 0.8099], ["O", 0.6998, 0.3871, 0.8088], ["Sc", 0.3254, 0.1708, 0.8293], ["O", 0.3138, 0.0883, 0.9532], ["O", 0.4832, 0.2033, 0.8777], ["O", 0.9398, 0.5653, 0.4821], ["O", 0.6494, 0.9831, 0.6314], ["O", 0.6517, 0.6613, 0.8895], ["O", 0.3861, 0.0156, 0.7761], ["O", 0.3244, 0.7984, 0.8226], ["O", 0.2976, 0.2815, 0.4716], ["O", 0.6137, 0.5244, 0.6449], ["O", 0.9656, 0.7261, 0.5529], ["O", 0.1384, 0.6498, 0.6753], ["O", 0.5244, 0.4545, 0.8834], ["Sc", 0.4109, 0.715, 0.7726], ["Sn", 0.5737, 0.4061, 0.7586], ["O", 0.9276, 0.8901, 0.6192], ["O", 0.646, 0.9936, 0.7225], ["Sc", 0.5404, 0.1199, 0.7515], ["O", 0.9191, 0.6005, 0.6466], ["O", 0.4058, 0.9254, 0.6721], ["Sc", 0.7616, 0.9918, 0.8288], ["O", 0.6911, 0.5156, 0.9643], ["O", 0.8981, 0.1049, 0.6967], ["O", 0.0613, 0.2359, 0.958], ["O", 0.3711, 0.8575, 0.4358], ["Sc", 0.3898, 0.3527, 0.9088], ["Sn", 0.7675, 0.2477, 0.6745], ["O", 0.2001, 0.6918, 0.5847], ["O", 0.9771, 0.3094, 0.7876], ["O", 0.8249, 0.8634, 0.873], ["O", 0.1087, 0.4316, 0.6213], ["Sn", 0.7597, 0.9004, 0.5925], ["Sc", 0.6854, 0.826, 0.9151], ["Sc", 0.9677, 0.1646, 0.8286], ["Sc", 0.9137, 0.7541, 0.8275], ["Sc", 0.8293, 0.9486, 0.7344], ["Sc", 0.4701, 0.9239, 0.8297], ["Sc", 0.0215, 0.2267, 0.7324], ["O", 0.439, 0.6998, 0.6223], ["O", 0.365, 0.8748, 0.9807], ["O", 0.4771, 0.2691, 0.7938], ["Sc", 0.7589, 0.6231, 0.6709], ["O", 0.5668, 0.9355, 0.8873], ["O", 0.9822, 0.8708, 0.7057], ["O", 0.1415, 0.1617, 0.5405], ["Sc", 0.8696, 0.46, 0.7668], ["O", 0.2206, 0.4121, 0.5487], ["O", 0.8593, 0.3598, 0.4481], ["O", 0.6102, 0.1085, 0.982], ["O", 0.5243, 0.5637, 0.7914], ["O", 0.9909, 0.5807, 0.7403], ["Sc", 0.3228, 0.855, 0.6183], ["Sc", 0.0359, 0.7297, 0.6226], ["Sc", 0.0412, 0.485, 0.6788], ["O", 0.6332, 0.6194, 0.4425], ["O", 0.6006, 0.0631, 0.8112], ["Sc", 0.5524, 0.5718, 0.9329], ["O", 0.9582, 0.9883, 0.4788], ["Sn", 0.8208, 0.6747, 0.518], ["O", 0.1562, 0.8822, 0.6409], ["O", 0.798, 0.7846, 0.4647], ["O", 0.9065, 0.3596, 0.7069], ["O", 0.0186, 0.0752, 0.8837], ["Sn", 0.0277, 0.0043, 0.6607], ["O", 0.1371, 0.6214, 0.9833], ["O", 0.7795, 0.9501, 0.9551], ["O", 0.3308, 0.0155, 0.8662], ["O", 0.7338, 0.1498, 0.4696], ["O", 0.408, 0.2217, 0.5489], ["O", 0.2483, 0.2657, 0.878], ["Sn", 0.1751, 0.9037, 0.8273], ["O", 0.3931, 0.1621, 0.7113], ["Sn", 0.4726, 0.1539, 0.6081], ["O", 0.2083, 0.7036, 0.4719], ["Sn", 0.5811, 0.6127, 0.5888], ["O", 0.556, 0.7966, 0.7974], ["Sc", 0.6271, 0.2357, 0.8388], ["O", 0.0613, 0.7948, 0.7893], ["O", 0.0639, 0.8241, 0.8688], ["Sc", 0.3028, 0.0662, 0.53], ["O", 0.4684, 0.2829, 0.9594], ["O", 0.7456, 0.7783, 0.7061], ["O", 0.5116, 0.7119, 0.7177], ["O", 0.1522, 0.345, 0.7098], ["O", 0.0342, 0.1246, 0.6128], ["Sc", 0.1473, 0.2641, 0.593], ["Sc", 0.6405, 0.5443, 0.8412], ["O", 0.8916, 0.055, 0.786], ["Sn", 0.3789, 0.3767, 0.5181], ["O", 0.1426, 0.0774, 0.7072], ["Sc", 0.0224, 0.0328, 0.5529], ["O", 0.4266, 0.0349, 0.4862], ["O", 0.1286, 0.9692, 0.9532], ["O", 0.7994, 0.8404, 0.7871], ["O", 0.6923, 0.739, 0.6213], ["O", 0.377, 0.998, 0.5841], ["O", 0.5879, 0.9543, 0.4286], ["O", 0.3397, 0.5009, 0.9514], ["O", 0.7139, 0.8274, 0.5366], ["O", 0.4345, 0.4342, 0.7182], ["Sc", 0.133, 0.7473, 0.5262], ["O", 0.7898, 0.1605, 0.8533], ["Sc", 0.4647, 0.5812, 0.6758], ["Sn", 0.3015, 0.992, 0.7188], ["Sn", 0.0887, 0.7378, 0.7289], ["O", 0.9581, 0.7668, 0.9548]]}, "structure_after_r2scan": {"lattice_angstrom": [[10.88, 0.0, 0.0], [0.0, 10.88, 0.0], [0.0, 0.0, 31.739]], "sites_fractional": [["Si", 0.0205, 0.0263, 0.4319], ["Si", 0.2269, 0.2346, 0.4309], ["Si", 0.9398, 0.488, 0.439], ["Si", 0.2617, 0.7598, 0.4285], ["Si", 0.4407, 0.9912, 0.4396], ["Si", 0.769, 0.2494, 0.4308], ["Si", 0.5223, 0.5202, 0.4303], ["Si", 0.7311, 0.7219, 0.4221], ["Si", 0.1128, 0.3864, 0.3948], ["Si", 0.3646, 0.1252, 0.3868], ["Si", 0.1181, 0.8731, 0.3883], ["Si", 0.3746, 0.6207, 0.3865], ["Si", 0.6228, 0.3653, 0.3896], ["Si", 0.8835, 0.1274, 0.3844], ["Si", 0.6323, 0.8757, 0.386], ["Si", 0.8704, 0.6127, 0.3831], ["Si", 0.0053, 0.2581, 0.3443], ["Si", 0.2444, 0.9966, 0.3435], ["Si", 0.9976, 0.7474, 0.3439], ["Si", 0.2448, 0.4963, 0.3457], ["Si", 0.4968, 0.2465, 0.3446], ["Si", 0.7541, 0.0023, 0.3429], ["Si", 0.4978, 0.7518, 0.344], ["Si", 0.7421, 0.4897, 0.3426], ["Si", 0.125, 0.125, 0.2999], ["Si", 0.375, 0.375, 0.2999], ["Si", 0.125, 0.625, 0.2999], ["Si", 0.375, 0.875, 0.2999], ["Si", 0.625, 0.125, 0.2999], ["Si", 0.875, 0.375, 0.2999], ["Si", 0.625, 0.625, 0.2999], ["Si", 0.875, 0.875, 0.2999], ["Si", 0.0, 0.0, 0.2571], ["Si", 0.25, 0.25, 0.2571], ["Si", 0.0, 0.5, 0.2571], ["Si", 0.25, 0.75, 0.2571], ["Si", 0.5, 0.0, 0.2571], ["Si", 0.75, 0.25, 0.2571], ["Si", 0.5, 0.5, 0.2571], ["Si", 0.75, 0.75, 0.2571], ["Si", 0.125, 0.375, 0.2142], ["Si", 0.375, 0.125, 0.2142], ["Si", 0.125, 0.875, 0.2142], ["Si", 0.375, 0.625, 0.2142], ["Si", 0.625, 0.375, 0.2142], ["Si", 0.875, 0.125, 0.2142], ["Si", 0.625, 0.875, 0.2142], ["Si", 0.875, 0.625, 0.2142], ["Si", 0.0, 0.25, 0.1714], ["Si", 0.25, 0.0, 0.1714], ["Si", 0.0, 0.75, 0.1714], ["Si", 0.25, 0.5, 0.1714], ["Si", 0.5, 0.25, 0.1714], ["Si", 0.75, 0.0, 0.1714], ["Si", 0.5, 0.75, 0.1714], ["Si", 0.75, 0.5, 0.1714], ["Si", 0.125, 0.125, 0.1285], ["Si", 0.375, 0.375, 0.1285], ["Si", 0.125, 0.625, 0.1285], ["Si", 0.375, 0.875, 0.1285], ["Si", 0.625, 0.125, 0.1285], ["Si", 0.875, 0.375, 0.1285], ["Si", 0.625, 0.625, 0.1285], ["Si", 0.875, 0.875, 0.1285], ["Si", 0.0, 0.9995, 0.0824], ["Si", 0.2459, 0.2541, 0.0843], ["Si", 0.0059, 0.4979, 0.0841], ["Si", 0.2502, 0.7534, 0.0846], ["Si", 0.4993, 0.9998, 0.0872], ["Si", 0.7551, 0.2433, 0.0861], ["Si", 0.5025, 0.4986, 0.0844], ["Si", 0.7526, 0.7475, 0.0836], ["Si", 0.1362, 0.3824, 0.0368], ["Si", 0.378, 0.1288, 0.0465], ["Si", 0.1308, 0.8791, 0.0387], ["Si", 0.3809, 0.6314, 0.0422], ["Si", 0.634, 0.3695, 0.0441], ["Si", 0.8777, 0.128, 0.0381], ["Si", 0.6247, 0.8819, 0.0436], ["Si", 0.8828, 0.6217, 0.0403], ["Si", 0.99, 0.2732, 0.9959], ["Si", 0.2442, 0.9643, 0.9788], ["Si", 0.029, 0.7215, 0.9957], ["Si", 0.2544, 0.5319, 0.9935], ["Si", 0.5215, 0.2286, 0.0031], ["Si", 0.7283, 0.0169, 0.9975], ["Si", 0.475, 0.7866, 0.0014], ["Si", 0.7769, 0.4701, 0.0005], ["O", 0.3251, 0.5009, 0.6498], ["O", 0.4249, 0.5341, 0.564], ["O", 0.1593, 0.9382, 0.537], ["O", 0.8818, 0.3734, 0.9834], ["Sc", 0.9671, 0.9065, 0.9141], ["O", 0.4671, 0.4761, 0.475], ["O", 0.6984, 0.5541, 0.7309], ["O", 0.6416, 0.2854, 0.7288], ["O", 0.8259, 0.0435, 0.5481], ["O", 0.7904, 0.6301, 0.8088], ["O", 0.5526, 0.7463, 0.9595], ["Sn", 0.253, 0.5432, 0.5951], ["Sc", 0.6611, 0.7324, 0.7612], ["O", 0.2789, 0.2557, 0.6293], ["Sc", 0.5772, 0.9013, 0.6772], ["O", 0.1324, 0.1213, 0.4445], ["Sc", 0.7715, 0.9878, 0.4904], ["Sn", 0.308, 0.341, 0.6849], ["O", 0.2482, 0.8396, 0.7353], ["Sc", 0.16, 0.1339, 0.9122], ["O", 0.6926, 0.5787, 0.5459], ["Sc", 0.4766, 0.0924, 0.9258], ["O", 0.1357, 0.1285, 0.8015], ["O", 0.6896, 0.407, 0.807], ["Sc", 0.3002, 0.1964, 0.8249], ["O", 0.3115, 0.0854, 0.9556], ["O", 0.4697, 0.2065, 0.8784], ["O", 0.9303, 0.5695, 0.4822], ["O", 0.6367, 0.0013, 0.6281], ["O", 0.6398, 0.6728, 0.8887], ["O", 0.3728, 0.0474, 0.7764], ["O", 0.2983, 0.833, 0.8209], ["O", 0.2905, 0.2774, 0.4746], ["O", 0.6011, 0.5491, 0.6451], ["O", 0.959, 0.7405, 0.5515], ["O", 0.1267, 0.6775, 0.6757], ["O", 0.525, 0.4549, 0.8821], ["Sc", 0.3906, 0.746, 0.7738], ["Sn", 0.5611, 0.4316, 0.7581], ["O", 0.9197, 0.9136, 0.6158], ["O", 0.633, 0.0219, 0.7211], ["Sc", 0.5289, 0.1461, 0.752], ["O", 0.9098, 0.6247, 0.6473], ["O", 0.3922, 0.9549, 0.6716], ["Sc", 0.7461, 0.0143, 0.829], ["O", 0.6945, 0.5142, 0.9613], ["O", 0.8874, 0.1309, 0.6968], ["O", 0.0537, 0.2171, 0.9544], ["O", 0.3719, 0.8589, 0.4358], ["Sc", 0.3838, 0.3597, 0.908], ["Sn", 0.759, 0.2756, 0.6753], ["O", 0.1928, 0.7132, 0.5843], ["O", 0.9616, 0.3356, 0.787], ["O", 0.8094, 0.8792, 0.8715], ["O", 0.0979, 0.4585, 0.6205], ["Sn", 0.7503, 0.919, 0.5901], ["Sc", 0.6695, 0.8385, 0.9138], ["Sc", 0.9515, 0.1898, 0.827], ["Sc", 0.899, 0.776, 0.8245], ["Sc", 0.8142, 0.9731, 0.734], ["Sc", 0.4456, 0.9537, 0.8323], ["Sc", 0.0152, 0.2494, 0.7331], ["O", 0.4347, 0.7299, 0.622], ["O", 0.3629, 0.8692, 0.9803], ["O", 0.4656, 0.2963, 0.7941], ["Sc", 0.7479, 0.6476, 0.6707], ["O", 0.547, 0.9548, 0.8902], ["O", 0.9639, 0.893, 0.7023], ["O", 0.1325, 0.1808, 0.5415], ["Sc", 0.8571, 0.4854, 0.7662], ["O", 0.2119, 0.4304, 0.5473], ["O", 0.858, 0.3633, 0.447], ["O", 0.6086, 0.1107, 0.9817], ["O", 0.5144, 0.592, 0.7908], ["O", 0.9832, 0.6088, 0.7416], ["Sc", 0.3124, 0.8809, 0.6175], ["Sc", 0.0267, 0.7521, 0.622], ["Sc", 0.0329, 0.5118, 0.6796], ["O", 0.6296, 0.6233, 0.4413], ["O", 0.5869, 0.0881, 0.8119], ["Sc", 0.5524, 0.5747, 0.933], ["O", 0.9539, 0.9895, 0.4763], ["Sn", 0.8142, 0.6845, 0.5174], ["O", 0.1435, 0.9078, 0.6383], ["O", 0.7934, 0.7887, 0.4635], ["O", 0.8985, 0.3861, 0.7071], ["O", 0.0279, 0.064, 0.8733], ["Sn", 0.0141, 0.0275, 0.6599], ["O", 0.1412, 0.6266, 0.9815], ["O", 0.773, 0.9536, 0.9537], ["O", 0.287, 0.0417, 0.8623], ["O", 0.7292, 0.1551, 0.4672], ["O", 0.409, 0.241, 0.5482], ["O", 0.2379, 0.2835, 0.8782], ["Sn", 0.1455, 0.9424, 0.8301], ["O", 0.3795, 0.1899, 0.7114], ["Sn", 0.459, 0.1764, 0.6087], ["O", 0.2043, 0.7125, 0.4724], ["Sn", 0.5718, 0.634, 0.5887], ["O", 0.533, 0.8285, 0.7983], ["Sc", 0.6116, 0.2604, 0.8408], ["O", 0.0393, 0.8429, 0.7862], ["O", 0.046, 0.8202, 0.8656], ["Sc", 0.2951, 0.0903, 0.5275], ["O", 0.468, 0.275, 0.9579], ["O", 0.7279, 0.8037, 0.7053], ["O", 0.4949, 0.7407, 0.7184], ["O", 0.1436, 0.3693, 0.7093], ["O", 0.0197, 0.1485, 0.6126], ["Sc", 0.13, 0.2877, 0.5926], ["Sc", 0.6317, 0.5617, 0.8398], ["O", 0.8728, 0.0803, 0.7858], ["Sn", 0.3698, 0.3924, 0.5175], ["O", 0.1303, 0.1004, 0.7051], ["Sc", 0.0148, 0.0487, 0.5541], ["O", 0.422, 0.0386, 0.4863], ["O", 0.1337, 0.9558, 0.9437], ["O", 0.7781, 0.8659, 0.7859], ["O", 0.6884, 0.7577, 0.6191], ["O", 0.3649, 0.0245, 0.5836], ["O", 0.5855, 0.9576, 0.4281], ["O", 0.3422, 0.5009, 0.9519], ["O", 0.709, 0.8403, 0.5348], ["O", 0.4225, 0.4603, 0.7176], ["Sc", 0.1263, 0.7672, 0.5251], ["O", 0.7775, 0.1828, 0.8547], ["Sc", 0.4523, 0.6101, 0.6758], ["Sn", 0.2891, 0.02, 0.7192], ["Sn", 0.0754, 0.769, 0.7286], ["O", 0.9572, 0.7686, 0.9548]]}, "definitions": "The barrier for holes is the channel's valence edge less the insulator's, and that for electrons is the insulator's conduction edge less the channel's. By our own rule, the glass's valence edge passes over one filled level for every 20 anions, which in oxides usually puts it 0.2 to 0.7 eV under the highest, and with nitrogen can put it further. Its conduction edge passes over up to as many empty levels that are spread over fewer than ten atoms.", "notes_on_the_results": {"why_null": "Most of this design's stacks have no gap, so charge can cross their interfaces and pin the line-up. The mean barriers are left null, as are those of each stack with no gap."}, "run_times": ["r²SCAN and HSE06 on the channel's crystal in our DFT code (8 atoms): 26 s on 16 vCPUs (Intel Xeon).", "melt, quench and vibrations of the glass with PET-MAD, 6 runs (106 atoms): 1,028 to 3,098 s each on 4 vCPUs (AMD EPYC, Intel Xeon).", "r²SCAN relaxation of the glass in our DFT code, 6 runs (106 atoms): 94 to 472 s each on 16 vCPUs (AMD EPYC, Intel Xeon).", "levels of the glass in our DFT code, once with HSE06 and twice with dielectric-dependent PBE0, 6 runs (106 atoms): 275 to 382 s each on 16 vCPUs (AMD EPYC).", "melt and quench of the insulator on the channel with PET-MAD, 10 runs (218 atoms): 755 to 2,742 s each on 16 vCPUs (AMD EPYC, Intel Xeon).", "r²SCAN relaxation of the stack in our DFT code, 10 runs (218 atoms): 132 to 396 s each on 16 vCPUs (AMD EPYC, Intel Xeon)."]}